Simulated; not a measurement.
{"guest": "Cl", "face": "MnP-type RhSi(011)", "about": "Cl in place of Rh, from the face inwards. That bears on whether it gathers at the face of a growing film of RhSi, or is buried in it. The face was cut from the crystal with a = 5.57, b = 3.11, c = 6.39 Å, with Si outermost.", "method": "Plane-wave PAW DFT in VASP 6.6.1, with its usual datasets at 450 eV. rev-vdW-DF2 made the structures, from the proposals of the learned potential PET-MAD. RPBE, BEEF-vdW and r²SCAN+rVV10 are single points on those, with all lengths scaled to each one's own lattice. The face is an ideal one, in a small cell with no other defect, and energies are electronic unless they say otherwise. The slab is Rh32Si32, 9.8 Å thick with its lowest 20 atoms held, in a cell of 0.79 nm² by 23.6 Å. Its k-mesh is 3×3 for structures and 4×4 shifted for energies, which are extrapolated from a Gaussian smearing of 0.2 eV, and have a dipole correction. The slab's runs have no spin, and each state was tested for a magnet from one start in rev-vdW-DF2. Against rev-vdW-DF2's, lengths are +0.8% in RPBE, +0.5% in BEEF-vdW, -0.5% in r²SCAN+rVV10. The guest is counted from HCl less ½ H2, in the gas, and the atom that it replaces from solid Rh, which needn't be in equilibrium with this compound.", "search": "One Rh atom was replaced in each of 3 of its planes. At each site, PET-MAD relaxed 32 starts up to 1.5 Å off the site, and DFT the lowest one or two that stayed within 2.4 Å of it and left the other atoms on theirs. Any structure in which whole planes of the film had slid was set aside, even if lower, since these values are for the unfaulted film. The guest may be lower between the atoms, on top of the face, or where a neighbour has filled the site, none of which is sought here, and nor is any barrier.", "known_errors": ["Our check against measurements, mostly quoted ones, had only lone atoms in pure metals, with no halogen and only two on a lattice site. It added the interstitials' zero-point energies. For the deepest H's energy against the enthalpy of solution in the bulk, in 14 cases (H), rev-vdW-DF2 was off by a mean 0.11 eV (24% of their mean size), and by 21% in the changes between them, which met our mark. The first figure is 42% in RPBE, 52% in BEEF-vdW and 23% in r²SCAN+rVV10. For the face's state against the deepest, beside the enthalpy of segregation, in 15 cases (C, S, Si and H), rev-vdW-DF2 was off by a mean 0.29 eV (23% of their mean size), and by 56% in the changes between them, which missed our mark. The first figure is 25% in RPBE, 25% in BEEF-vdW and 30% in r²SCAN+rVV10. Those on a lattice site were off by 0.70 eV (50%) and 0.75 eV (79%), against measurements that we had marked beforehand as weak.", "In random samples, the differences between a case's states and tops moved by a mean 0.01 eV (1% of their mean size) and at most 0.10 eV, in 174 cases, with two more k-points each way in rev-vdW-DF2. Lone atoms' formation energies then moved by a mean 0.01 eV (1% of their mean size) and at most 0.14 eV, in 171 cases. The Bader charges' grid wasn't tested.", "Our DFT code, a second code with its own datasets, differed on the energies between states and tops by a mean 0.02 eV (1% of their mean size) and at most 0.14 eV, in 122 cases, and in r²SCAN+rVV10 by a mean 0.02 eV (1% of their mean size) and at most 0.15 eV, in 122 cases. It didn't repeat the formation energies.", "On lattice sites, a larger slab moved those differences in rev-vdW-DF2 by a mean 0.11 eV (13% of their mean size) and at most 0.53 eV, in 18 cases, and the formation energies by a mean 0.09 eV (5% of their mean size) and at most 0.59 eV, in 20 cases.", "Between the atoms, a larger slab moved those differences in rev-vdW-DF2 by a mean 0.08 eV (4% of their mean size) and at most 0.37 eV, in 9 cases, and the formation energies by a mean 0.05 eV (4% of their mean size) and at most 0.20 eV, in 9 cases.", "With three times the starts, on the same potential, 1 of 119 states and 1 of 15 tops were new or over 0.05 eV lower."], "sites": [{"site_under_the_outermost_atoms_Å": 0.5, "outcome": "No minimum was found with the guest on that site. DFT's starts ended 2 with the guest over 2.4 Å from the site."}, {"site_under_the_outermost_atoms_Å": 0.8, "outcome": "No minimum was found with the guest on that site. DFT's starts ended 2 with the guest over 2.4 Å from the site."}, {"site_under_the_outermost_atoms_Å": 3.3, "the_guest_lies": "beside or over the vacancy, rather than in it", "formation_energy_eV": {"rev-vdW-DF2": 4.22, "RPBE": 4.93, "BEEF-vdW": 4.72, "r²SCAN+rVV10": 4.83, "range": "0.71 eV, 15% of their mean size", "signs": "agree"}, "in_rev-vdW-DF2": {"move_off_the_site_Å": 0.86, "height_over_the_clean_face's_outermost_atoms_Å": -3.37, "nearest_neighbours_Å": {"Rh": [2.31], "Si": [2.38, 2.52, 2.52, 2.71, 2.77]}, "bader_charge_e": -0.69, "largest_move_of_a_film_atom_Å": 0.75, "it_and_its_neighbours_Å": "Cl 0.00 0.00 -3.37; Rh -1.40 -1.83 -3.34; Si 1.12 -1.84 -4.38; Si 2.27 0.22 -2.30; Si 0.95 1.25 -5.33; Si -2.54 0.25 -4.29; Si -1.14 -0.76 -0.96"}}], "doubts": ["Some of these results are doubtful; see the notes after them."], "notes_on_the_results": {"doubts": ["The state at 3.3 Å has a whole plane of the film shifted sideways by 0.3 Å, so its energy may depend on the slab's size."]}, "run_times": ["rev-vdW-DF2 single points on a crystal at several volumes in VASP, 2 runs (1 to 8 atoms): 361 to 872 s each on 16 vCPUs (AMD EPYC).", "RPBE single points on a crystal at several volumes in VASP, 2 runs (1 to 8 atoms): 28 to 295 s each on 16 vCPUs (AMD EPYC, Intel Xeon).", "BEEF-vdW single points on a crystal at several volumes in VASP, 2 runs (1 to 8 atoms): 242 to 846 s each on 16 vCPUs (AMD EPYC, Intel Xeon).", "r²SCAN+rVV10 single points on a crystal at several volumes in VASP, 2 runs (1 to 8 atoms): 82 to 819 s each on 16 vCPUs (AMD EPYC).", "a search with the learned potential PET-MAD, 4 runs (64 atoms): 43 to 128 s each on 16 vCPUs (AMD EPYC).", "rev-vdW-DF2 relaxation of a slab in VASP, with the learned potential PET-MAD choosing the steps, 8 runs (64 atoms): 979 to 3,675 s each on 16 vCPUs (AMD EPYC, Intel Xeon).", "rev-vdW-DF2 single point on a slab in VASP, with Bader's charges by critic2, 2 runs (64 atoms): 755 to 757 s each on 16 vCPUs (AMD EPYC).", "RPBE, BEEF-vdW and r²SCAN+rVV10 single points on a slab in VASP, 2 runs (64 atoms): 2,163 to 4,210 s each on 16 vCPUs (AMD EPYC).", "rev-vdW-DF2 test for spin in VASP, 2 runs (64 atoms): 1,634 to 2,080 s each on 16 vCPUs (AMD EPYC).", "rev-vdW-DF2 relaxation of a molecule, and its single points in four functionals, in VASP, 2 runs (2 atoms): 132 to 182 s each on 16 vCPUs (AMD EPYC)."]}